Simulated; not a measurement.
{"formula": "PtSnSe4", "space_group": "C2/m", "property": "lattice thermal conductivity", "of": {"temperature_K": 300}, "method": {"name": "the phonons' Boltzmann equation with three-phonon, four-phonon and isotope scattering, and wave-like tunnelling between branches, on forces from r²SCAN+rVV10", "program": "The DFT code, phono3py 4.13 and FourPhonon 1.3, with our own scripts for the force constants", "known_error": "In our test of r²SCAN+rVV10 near 300 K on 14 crystals of layers or chains, and none of molecules, it was typically a factor of 1.4 from the measured value, and mostly too high."}, "notes": ["The conductivity is a mean over directions, for the perfect lattice as it is at 0 K, whether or not that survives to this temperature.", "The force constants were fitted to the forces in 244 randomly displaced supercells, with Born charges found by perturbation theory with r²SCAN.", "Across weak bonds the value is the least sure: in three layered crystals, other random supercells moved it by 11 to 24%, and the ratio of the best direction to the worst by up to 37%.", "The strongest bonds set the cubic forces' share, which says little of a loosely held atom.", "The carriers' medians are weighted by the heat that each mode carries, and that of the free path needn't be the product of the other two. These medians follow whichever modes still carry the heat, so more scattering can raise them.", "The carriers' speed along a direction is only its part that way, and the figures that name no direction are of the mean.", "Branches are counted from the lowest at each wavevector.", "The phonons' mesh has 2,090 wavevectors, and a listed mode's share of the heat is that of all its equivalent wavevectors together. The modes nearest Γ also stand for the longer waves that the mesh misses, so their shares, and those of the lowest frequencies, depend on the mesh.", "The grains' walls are taken to scatter every phonon. The values by axis within one grain include tunnelling.", "The crystal is taken as perfectly ordered, and any mixing of its elements on one kind of site, as in a solid solution, would usually lower the conductivity, and greatly if their masses differ widely.", "An element's sites are numbered in the order in which the structure lists them.", "Wavevectors q are in the reciprocal axes of the conventional cell.", "The values leave out spin–orbit coupling."], "caution": "The crystal's structure or ground state is in some doubt; see the notes after the results.", "structure": {"cell": {"a": 11.817, "b": 3.775, "c": 6.51, "beta": 100.85}, "sites": [["Pt", "2a", 0, 0, 0], ["Sn", "2d", 0, 0.5, 0.5], ["Se", "4i", 0.129, 0, 0.3553], ["Se", "4i", 0.3808, 0, 0.1054]], "relaxed_in": "r²SCAN+rVV10", "starting_structure": "a calculated one from the Open Quantum Materials Database"}, "values": {"conductivity_W_per_m_K": 16, "conductivity_by_axis_W_per_m_K": {"a": 2.6, "b": 25, "c": 22}, "principal_conductivities_W_per_m_K": [1.9, 22, 25], "isotopically_pure_conductivity_W_per_m_K": 17, "conductivity_in_100_nm_grains_W_per_m_K": 8.1, "conductivity_by_axis_within_one_100_nm_grain_W_per_m_K": {"a": 1.1, "b": 13, "c": 11}, "frequency_below_which_heat_is_carried_in_100_nm_grains_cm-1": {"50%": 68, "90%": 119}, "percent_of_heat_by_the_lowest_three_branches_in_100_nm_grains": 64, "lattice_thermal_diffusivity_mm2_per_s": 9.7, "isochoric_heat_capacity_MJ_per_m3_K": 1.66, "heat_carriers": {"median_free_path_nm": 87, "median_speed_km_per_s": 2.4, "median_lifetime_ps": 33, "percent_of_heat_capacity_that_carries_half_the_heat": 2.7}, "heat_carriers_along_the_best_direction": {"median_speed_km_per_s": 2.1, "median_lifetime_ps": 29, "percent_of_heat_capacity_that_carries_half_the_heat": 1.9}, "heat_carriers_along_the_worst_direction": {"median_speed_km_per_s": 1.1, "median_lifetime_ps": 85, "percent_of_heat_capacity_that_carries_half_the_heat": 0.21}, "frequency_below_which_heat_is_carried_cm-1": {"50%": 53, "90%": 106}, "percent_of_heat_by_frequency_cm-1": {"0 to 20": 8, "20 to 40": 25, "40 to 60": 24, "60 to 80": 20, "80 to 100": 10, "100 to 120": 7, "120 to 140": 3, "over 140": 2}, "percent_of_heat_by_branch": {"1": 12, "2": 27, "3": 38, "4": 11, "5": 8, "6": 3, "7 to 18": 3}, "modes_that_carry_the_most_heat": [{"branch": 3, "at": "q = (0, 1/19, 0)", "equivalent_wavevectors": 2, "frequency_cm-1": 20, "speed_km_per_s": 4.3, "lifetime_ps": 340, "percent_of_heat": 2.0}, {"branch": 3, "at": "q = (1/5, 1/19, 0)", "equivalent_wavevectors": 4, "frequency_cm-1": 23, "speed_km_per_s": 3.8, "lifetime_ps": 200, "percent_of_heat": 1.8}, {"branch": 3, "at": "q = (0, 0, 1/11)", "equivalent_wavevectors": 2, "frequency_cm-1": 20, "speed_km_per_s": 4.3, "lifetime_ps": 290, "percent_of_heat": 1.6}, {"branch": 2, "at": "q = (0, 1/19, 1/11)", "equivalent_wavevectors": 4, "frequency_cm-1": 17, "speed_km_per_s": 2.6, "lifetime_ps": 310, "percent_of_heat": 1.2}, {"branch": 3, "at": "q = (1/5, 0, −1/11)", "equivalent_wavevectors": 2, "frequency_cm-1": 21, "speed_km_per_s": 3.9, "lifetime_ps": 200, "percent_of_heat": 1.1}, {"branch": 3, "at": "q = (0, 1/19, 1/11)", "equivalent_wavevectors": 4, "frequency_cm-1": 28, "speed_km_per_s": 4.2, "lifetime_ps": 98, "percent_of_heat": 1.0}, {"branch": 3, "at": "q = (1/5, 1/19, 1/11)", "equivalent_wavevectors": 4, "frequency_cm-1": 31, "speed_km_per_s": 3.9, "lifetime_ps": 120, "percent_of_heat": 0.9}, {"branch": 3, "at": "q = (1/5, 1/19, −1/11)", "equivalent_wavevectors": 4, "frequency_cm-1": 29, "speed_km_per_s": 4.0, "lifetime_ps": 96, "percent_of_heat": 0.9}], "heat_capacity_weighted_anharmonic_linewidth_percent_of_frequency": 0.59, "cubic_forces_at_classical_thermal_displacements_percent_of_harmonic": 15, "four_phonon_percent_of_heat_carrying_phonons_scattering": 4, "tunnelling_percent_of_conductivity": 0}, "ground_state": {"method": "r²SCAN+rVV10", "program": "dft", "energy_above_hull_meV_per_atom": 7, "magnetic_order": "none"}, "notes_on_the_results": {"notes": ["The direction of the lowest principal value lies along the normal to b and c.", "The conductivity would be 5% higher without four-phonon scattering, and 8% lower in the relaxation-time approximation.", "Our own correction for the longest sound waves, which phono3py's mesh samples poorly, gives 6% of the conductivity.", "By the fitted force constants, the lowest optical mode at Γ is 85 cm⁻¹, moving the atoms mostly along b, with 42% of its kinetic energy on Sn, 38% on Se (22% on Se2 and 16% on Se1) and 20% on Pt; and the lowest mode of the waves that double the cell, at the zone-boundary point q = (1, 0, 0), is 23 cm⁻¹, moving the atoms mostly along b, with 49% of its kinetic energy on Se (27% on Se1 and 22% on Se2), 30% on Pt and 21% on Sn. Under 40 cm⁻¹ the fit can be off by tens of cm⁻¹, and can hide a weak instability. A mode can be low because its atoms are heavy, so these shares needn't show which atom is held most loosely.", "A separate calculation of its harmonic spectrum, by frozen waves, found no imaginary mode at its own wavevectors.", "The remaining notes are on the crystal's structure and ground state.", "The crystal's relaxation began in space group P-1 with 6 atoms in the primitive cell, and ended within 0.03 Å of the higher symmetry of space group C2/m.", "The crystal lies 7 meV per atom above another structure of this formula, one from our own calculations in space group P-1.", "At its size, the gap in r²SCAN+rVV10 is typically 20 to 40% too narrow, by our tests, and can be under half the real one."]}, "run_times": {"this_property": ["Drawing of randomly displaced supercells: 1 s on 4 vCPUs (Intel Xeon).", "r²SCAN+rVV10 single point, 112 runs: from 5 s (30 atoms, 9 k-points) to 23 s (30 atoms, 32 k-points) on 16 vCPUs, summing to 21 min.", "r²SCAN+rVV10 single point, 136 runs: from 14 s (18 atoms, 12 k-points) to 35 s (30 atoms, 2×2×2 k-mesh) on 4 vCPUs (AMD EPYC), summing to 50 min.", "r²SCAN DFPT permittivity and Born charges with their ground state (6 atoms, 160 k-points, 360-point k-mesh for the density and further k-points of its own for the field's response): 50 s on 16 vCPUs (AMD EPYC).", "phono3py and FourPhonon, phonon Boltzmann transport with three-phonon scattering and randomly sampled four-phonon processes, after a fit of force constants to given forces (6 atoms, 2,090 three-phonon q-points): 6.9 min on 16 vCPUs (AMD EPYC).", "Together these used 11 vCPU-hours."]}}